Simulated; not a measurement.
{"formula": "Li3BiMnO6", "space_group": "C2", "property": "altermagnetism and spin splitting", "method": {"name": "r²SCAN+U (U = 1.7 eV on Mn)", "program": "dft", "known_error": "Its classing of a given order agreed with a second analysis for all 137 antiferromagnets in our tests, so it is as sure as the calculated order and structure."}, "notes": ["These values belong to the calculated collinear order, which may well not be the real one, and another order would have others.", "In the calculated order, spins are opposed in all of the Mn–Mn pairs at 5.11 Å and in none at 5.12 Å. The real crystal's pattern can be another.", "The values leave out spin–orbit coupling.", "The remaining notes are on the crystal's structure and ground state.", "In our tests on oxides, the gap in r²SCAN with a U missed measured ones by 0.5 eV on average, and was about as often too wide as too narrow.", "r²SCAN+U can choose the wrong magnetic order, or give one to a crystal that really has none."], "values": {"is_altermagnet": false, "largest_spin_moment_within_a_sphere_μB": 2.63}, "structure": {"cell": {"a": 5.106, "b": 9.308, "c": 5.124, "beta": 103.92}, "sites": [["Li", "2a", 0, 0, 0], ["Li", "2a", 0, 0.3381, 0], ["Li", "2b", 0, 0.2228, 0.5], ["Bi", "2b", 0, 0.5559, 0.5], ["Mn", "2b", 0, 0.8799, 0.5], ["O", "4c", 0.2096, 1.0223, 0.7232], ["O", "4c", 0.2149, 0.7307, 0.7056], ["O", "4c", 0.2549, 0.8929, 0.2777]], "relaxed_in": "r²SCAN+U (U = 1.7 eV on Mn)", "starting_structure": "a calculated one from the Open Quantum Materials Database"}, "ground_state": {"method": "r²SCAN+U", "program": "dft", "energy_above_hull_meV_per_atom": 66, "magnetic_order": "antiferromagnetic"}, "notes_on_the_results": {"notes": ["It isn't an altermagnet, since a translation takes one spin's atoms to the other's, which makes the two spins' bands the same at every k-point. None of the orders that were searched is one."]}}